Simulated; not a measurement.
{"formula": "BiAl2S4", "space_group": "P4/nnc", "property": "infrared spectrum", "method": {"name": "r²SCAN, from the harmonic vibrations at Γ and the Born charges", "program": "dft", "known_error": "In our tests of r²SCAN on 200 measured infrared and Raman lines of 41 crystals, half of the frequencies were within 1.6% and nine in ten within 7%, soft ones worst, but no intensity was compared with a measurement."}, "notes": ["By symmetry, the optical modes are 4A1g + 4B1g + 5B2g + 12Eg, seen in Raman spectra alone; 5A2u + 11Eu, seen in infrared spectra alone; and 5A1u + 5A2g + 3B1u + 4B2u, seen in neither.", "The lines are at their harmonic, transverse frequencies. Stability away from Γ wasn't calculated. Intensities are areas, averaged over directions and for a mole of the formula as it's written. A relative one has the largest as 100, and is null where symmetry forbids the line. Brackets give the direction of the field that is absorbed. Only the main shares of the kinetic energy are given. A line with no motion named may still stretch bonds.", "The values leave out spin–orbit coupling.", "The remaining notes are on the crystal's structure and ground state.", "Without spin–orbit coupling, the gap in r²SCAN of a compound of Pb, Bi or Po can be far wider than the real one, as it is in PbTe and Bi₂Te₃.", "With spin–orbit coupling a gap in r²SCAN is usually too narrow, so it needn't be nearer the real one than the gap without."], "values": {"infrared_active_lines": 16, "strongest_line_cm-1": 416, "its_intensity_km_per_mol": 1151, "total_intensity_km_per_mol": 3729, "highest_polar_longitudinal_frequency_cm-1": 528, "lines": [{"frequency_cm-1": 38, "symmetry": "Eg", "relative_intensity": null, "raman_active": true, "kinetic_energy": "Bi 79%, S 16%"}, {"frequency_cm-1": 48, "symmetry": "A2g", "relative_intensity": null, "raman_active": false, "kinetic_energy": "Bi 100%"}, {"frequency_cm-1": 55, "symmetry": "Eu (⊥ c)", "relative_intensity": 0, "raman_active": false, "kinetic_energy": "Bi 81%"}, {"frequency_cm-1": 62, "symmetry": "Eg", "relative_intensity": null, "raman_active": true, "kinetic_energy": "Bi 93%"}, {"frequency_cm-1": 72, "symmetry": "Eu (⊥ c)", "relative_intensity": 6, "raman_active": false, "kinetic_energy": "S 46%, Al 29%, Bi 25%"}, {"frequency_cm-1": 74, "symmetry": "A2u (∥ c)", "relative_intensity": 0, "raman_active": false, "kinetic_energy": "Bi 46%, S 37%, Al 17%"}, {"frequency_cm-1": 81, "symmetry": "Eg", "relative_intensity": null, "raman_active": true, "kinetic_energy": "S 64%, Al 36%"}, {"frequency_cm-1": 102, "symmetry": "B2g", "relative_intensity": null, "raman_active": true, "kinetic_energy": "S 66%, Al 34%"}, {"frequency_cm-1": 105, "symmetry": "Eg", "relative_intensity": null, "raman_active": true, "kinetic_energy": "S 64%, Al 27%"}, {"frequency_cm-1": 108, "symmetry": "Eu (⊥ c)", "relative_intensity": 32, "raman_active": false, "kinetic_energy": "S 55%, Bi 25%, Al 20%"}, {"frequency_cm-1": 119, "symmetry": "A1g", "relative_intensity": null, "raman_active": true, "kinetic_energy": "Bi 100%"}, {"frequency_cm-1": 119, "symmetry": "A1u", "relative_intensity": null, "raman_active": false, "kinetic_energy": "Bi 98%"}, {"frequency_cm-1": 126, "symmetry": "Eu (⊥ c)", "relative_intensity": 5, "raman_active": false, "kinetic_energy": "S 57%, Al 32%"}, {"frequency_cm-1": 130, "symmetry": "Eg", "relative_intensity": null, "raman_active": true, "kinetic_energy": "S 58%, Al 30%"}, {"frequency_cm-1": 151, "symmetry": "Eu (⊥ c)", "relative_intensity": 2, "raman_active": false, "kinetic_energy": "S 57%, Al 42%"}, {"frequency_cm-1": 159, "symmetry": "B2u", "relative_intensity": null, "raman_active": false, "kinetic_energy": "S 87%"}, {"frequency_cm-1": 165, "symmetry": "Eg", "relative_intensity": null, "raman_active": true, "kinetic_energy": "S 53%, Al 46%"}, {"frequency_cm-1": 175, "symmetry": "B1g", "relative_intensity": null, "raman_active": true, "kinetic_energy": "S 77%, Al 23%"}, {"frequency_cm-1": 176, "symmetry": "A2g", "relative_intensity": null, "raman_active": false, "kinetic_energy": "S 91%"}, {"frequency_cm-1": 189, "symmetry": "B2g", "relative_intensity": null, "raman_active": true, "kinetic_energy": "S 97%"}, {"frequency_cm-1": 191, "symmetry": "A1u", "relative_intensity": null, "raman_active": false, "kinetic_energy": "S 77%, Al 22%"}, {"frequency_cm-1": 192, "symmetry": "B1u", "relative_intensity": null, "raman_active": false, "kinetic_energy": "S 100%"}, {"frequency_cm-1": 198, "symmetry": "A2u (∥ c)", "relative_intensity": 0, "raman_active": false, "kinetic_energy": "S 98%"}, {"frequency_cm-1": 199, "symmetry": "Eg", "relative_intensity": null, "raman_active": true, "kinetic_energy": "S 90%"}, {"frequency_cm-1": 200, "symmetry": "Eu (⊥ c)", "relative_intensity": 29, "raman_active": false, "kinetic_energy": "S 92%"}, {"frequency_cm-1": 200, "symmetry": "A1g", "relative_intensity": null, "raman_active": true, "kinetic_energy": "S 100%"}, {"frequency_cm-1": 202, "symmetry": "B2u", "relative_intensity": null, "raman_active": false, "kinetic_energy": "S 86%"}, {"frequency_cm-1": 210, "symmetry": "A2g", "relative_intensity": null, "raman_active": false, "kinetic_energy": "S 83%, Al 17%"}, {"frequency_cm-1": 213, "symmetry": "B1g", "relative_intensity": null, "raman_active": true, "kinetic_energy": "S 96%"}, {"frequency_cm-1": 216, "symmetry": "Eu (⊥ c)", "relative_intensity": 3, "raman_active": false, "kinetic_energy": "S 82%, Al 17%"}, {"frequency_cm-1": 217, "symmetry": "Eg", "relative_intensity": null, "raman_active": true, "kinetic_energy": "S 82%, Al 16%"}, {"frequency_cm-1": 220, "symmetry": "A1u", "relative_intensity": null, "raman_active": false, "kinetic_energy": "S 96%"}, {"frequency_cm-1": 294, "symmetry": "B2g", "relative_intensity": null, "raman_active": true, "kinetic_energy": "S 73%, Al 27%"}, {"frequency_cm-1": 298, "symmetry": "A2u (∥ c)", "relative_intensity": 0, "raman_active": false, "kinetic_energy": "S 79%, Al 21%"}, {"frequency_cm-1": 307, "symmetry": "B1u", "relative_intensity": null, "raman_active": false, "kinetic_energy": "S 100%"}, {"frequency_cm-1": 319, "symmetry": "A1g", "relative_intensity": null, "raman_active": true, "kinetic_energy": "S 100%"}, {"frequency_cm-1": 352, "symmetry": "A2g", "relative_intensity": null, "raman_active": false, "kinetic_energy": "S 97%"}, {"frequency_cm-1": 355, "symmetry": "B2u", "relative_intensity": null, "raman_active": false, "kinetic_energy": "S 95%"}, {"frequency_cm-1": 355, "symmetry": "A1u", "relative_intensity": null, "raman_active": false, "kinetic_energy": "S 98%"}, {"frequency_cm-1": 358, "symmetry": "B1g", "relative_intensity": null, "raman_active": true, "kinetic_energy": "S 95%"}, {"frequency_cm-1": 368, "symmetry": "Eu (⊥ c)", "relative_intensity": 0, "raman_active": false, "kinetic_energy": "Al 56%, S 44%", "motion": "stretches Al–S"}, {"frequency_cm-1": 369, "symmetry": "B1u", "relative_intensity": null, "raman_active": false, "kinetic_energy": "S 100%", "motion": "stretches Al–S"}, {"frequency_cm-1": 371, "symmetry": "A1g", "relative_intensity": null, "raman_active": true, "kinetic_energy": "S 100%", "motion": "stretches Al–S"}, {"frequency_cm-1": 373, "symmetry": "Eg", "relative_intensity": null, "raman_active": true, "kinetic_energy": "Al 52%, S 48%", "motion": "stretches Al–S"}, {"frequency_cm-1": 374, "symmetry": "Eu (⊥ c)", "relative_intensity": 0, "raman_active": false, "kinetic_energy": "Al 56%, S 44%", "motion": "stretches Al–S"}, {"frequency_cm-1": 375, "symmetry": "Eg", "relative_intensity": null, "raman_active": true, "kinetic_energy": "Al 55%, S 45%", "motion": "stretches Al–S"}, {"frequency_cm-1": 416, "symmetry": "A2u (∥ c)", "relative_intensity": 100, "raman_active": false, "kinetic_energy": "Al 69%, S 31%", "motion": "stretches Al–S"}, {"frequency_cm-1": 422, "symmetry": "B2g", "relative_intensity": null, "raman_active": true, "kinetic_energy": "Al 66%, S 34%", "motion": "stretches Al–S"}, {"frequency_cm-1": 432, "symmetry": "Eu (⊥ c)", "relative_intensity": 71, "raman_active": false, "kinetic_energy": "Al 61%, S 39%", "motion": "stretches Al–S"}, {"frequency_cm-1": 440, "symmetry": "Eg", "relative_intensity": null, "raman_active": true, "kinetic_energy": "Al 61%, S 39%", "motion": "stretches Al–S"}, {"frequency_cm-1": 441, "symmetry": "Eu (⊥ c)", "relative_intensity": 73, "raman_active": false, "kinetic_energy": "Al 62%, S 37%", "motion": "stretches Al–S"}, {"frequency_cm-1": 459, "symmetry": "Eg", "relative_intensity": null, "raman_active": true, "kinetic_energy": "Al 63%, S 37%", "motion": "stretches Al–S"}, {"frequency_cm-1": 474, "symmetry": "B1g", "relative_intensity": null, "raman_active": true, "kinetic_energy": "Al 68%, S 32%", "motion": "stretches Al–S"}, {"frequency_cm-1": 476, "symmetry": "B2u", "relative_intensity": null, "raman_active": false, "kinetic_energy": "Al 68%, S 32%", "motion": "stretches Al–S"}, {"frequency_cm-1": 504, "symmetry": "A2g", "relative_intensity": null, "raman_active": false, "kinetic_energy": "Al 71%, S 29%", "motion": "stretches Al–S"}, {"frequency_cm-1": 512, "symmetry": "A1u", "relative_intensity": null, "raman_active": false, "kinetic_energy": "Al 72%, S 28%", "motion": "stretches Al–S"}, {"frequency_cm-1": 513, "symmetry": "B2g", "relative_intensity": null, "raman_active": true, "kinetic_energy": "Al 70%, S 30%", "motion": "stretches Al–S"}, {"frequency_cm-1": 528, "symmetry": "A2u (∥ c)", "relative_intensity": 0, "raman_active": false, "kinetic_energy": "Al 78%, S 22%", "motion": "stretches Al–S"}]}, "structure": {"origin_choice": 2, "cell": {"a": 7.621, "c": 11.944}, "sites": [["Bi", "4e", 0.25, 0.25, 0.1188], ["Al", "4c", 0.25, 0.75, 0.75], ["Al", "4d", 0.25, 0.75, 0], ["S", "16k", 0.0895, 0.5944, 0.6251]], "relaxed_in": "r²SCAN", "starting_structure": "a calculated one from the Materials Project"}, "ground_state": {"method": "r²SCAN", "program": "dft", "energy_above_hull_meV_per_atom": 0, "magnetic_order": "none"}, "notes_on_the_results": {"notes": ["The Born charges, as means over directions and each element's atoms, are 3.31 for Bi, 2.51 for Al and −2.08 for S."]}, "run_times": {"this_property": ["r²SCAN DFPT Γ-point phonons, permittivity and Born charges with their ground state (28 atoms, 18 k-points, 18-point k-mesh for the density and further k-points of its own for the field's response): 62 s on 16 vCPUs (AMD EPYC)."]}}